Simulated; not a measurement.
{"material": "amorphous Si₆₅Al₁₈Ti₁₁Zr₆ oxide", "nominal_atomic_percent": {"Al": 6.19, "O": 65.64, "Si": 22.34, "Ti": 3.78, "Zr": 2.06}, "how_its_cells_were_made": "The learned potential PET-MAD-S 1.6 cooled 6 melts of about 98 atoms (starting temperature 3800 to 4400 K) at 83 to 97 K/ps, with its pressure corrected to DFT's, to 45% of their starting temperature, and then to 300 K in a few ps. VASP, in r²SCAN+rVV10 without spin, then relaxed each glass's atoms and volume at 0 K. Springs kept the hot anions from pairing. So fast a quench leaves more disorder than a real glass has, and the composition may really crystallise or unmix.", "cells": 6, "density": {"method": "The volume that VASP's r²SCAN+rVV10 gave after the learned potential's quench.", "known_error": "It was 4% from the measured density (root mean square) in 45 oxide glasses and dense films.", "g_per_cm3": 2.64}, "thermal_conductivity": {"method": "Calculated by the harmonic theory of Allen and Feldman, in r²SCAN+rVV10 without spin, by our plane-wave PAW DFT code. That relaxed each cell's atoms again at its volume, to 0.003 eV/Å, and found its force constants by perturbation theory, at 500 eV and Γ. They were interpolated to 4×4×4 wavevectors, with the long-ranged forces of the Born charges. A mode's diffusivity sums its couplings to the others by the heat flux, and we gave that sum's delta function a Gaussian's standard deviation of 1.4 to 1.5 meV, which is four spacings of the lower half of the modes. The modes have Bose–Einstein statistics, and the structure is frozen at every temperature. Anharmonicity, the long free paths of sound waves, any electrons' heat and a film's interfaces are left out.", "known_error": "It usually reads low, and it failed its check on films. For about 55 bulk oxide glasses at room temperature, it gave a median 0.8 of the measured value, and 0.65 to 1.1 for eight in ten. About a quarter of those were measured as diffusivities, which we multiplied by our own heat capacities. For 19 oxide and nitride films the median was 0.8 too, but that range was 0.5 to 1.6, and it predicted the changes between one laboratory's films no better than assuming none. In–Zn and In–Ga–Zn oxides read 0.45 to 0.75, and no oxide of Hf or Zr could be checked. Other temperatures are nearly unchecked, and the cold values can be much lower still, as Si₃N₄'s was at 100 K.", "numerical_tests": "In tests on three to fourteen oxide cells each, other k-points, a higher cutoff or HSE06 moved the value at 300 K by under 2%. Twice the atoms moved Al₂O₃'s by 2%, and SiO₂'s by −1 ± 8%. VASP's force constants, with our own sum, agreed within 3% in two cells.", "cautions": ["Some of these results are doubtful; see the notes after them."], "at_300_k_w_per_m_k": 0.868, "its_standard_error_over_the_cells": 0.02, "by_cell_at_300_k_w_per_m_k": {"1": 0.856, "2": 0.826, "3": 0.821, "4": 0.873, "5": 0.946, "6": 0.884}, "thermal_diffusivity_at_300_k_mm2_per_s": 0.469, "by_temperature_w_per_m_k": {"100 K": 0.442, "150 K": 0.608, "200 K": 0.723, "250 K": 0.805, "300 K": 0.868, "400 K": 0.954, "500 K": 1.01, "600 K": 1.04}, "notes_on_the_results": {"cautions": ["In cells 1 and 4, some interpolated modes away from Γ are imaginary, and are left out."]}}, "minimum_thermal_conductivity": {"method": "Cahill and Pohl's formula, for comparison, with the speeds of sound from Voigt's averages of VASP's r²SCAN+rVV10 elastic constants. For those a learned potential proposed how the ions follow a strain.", "known_error": "For about 75 oxides and nitrides, the value at 300 K was a median 1.0 times the measured one, and 0.7 to 1.6 for eight in ten. Such cells' Young's moduli average about a fifth under the measured ones, so the speeds are probably a tenth low.", "longitudinal_and_transverse_speeds_km_per_s": [5.5, 3.21], "at_300_k_w_per_m_k": 1.0, "at_high_temperature_w_per_m_k": 1.1}, "thermodynamics": {"method": "Our harmonic sums over the same r²SCAN+rVV10 modes of our DFT code, at constant volume.", "known_error": "They weren't checked against measurements. They leave out anharmonicity, expansion, the glass transition and the configurational entropy.", "heat_capacity_j_per_g_k": {"100 K": 0.254, "150 K": 0.399, "200 K": 0.519, "250 K": 0.619, "300 K": 0.701, "400 K": 0.823, "500 K": 0.905, "600 K": 0.96}, "vibrational_entropy_at_300_k_j_per_k_and_mole_of_atoms": 15.0, "zero_point_energy_mev_per_atom": 97.0}, "vibrations": {"method": "Our sums over the same harmonic r²SCAN+rVV10 modes and Allen–Feldman diffusivities of our DFT code, with the cells pooled. A participation ratio is 1 where all atoms share a mode's energy equally.", "known_error": "They weren't checked against measurements. In four cells of various glasses, VASP's wavenumbers agreed within about 5 cm⁻¹ (root mean square). So small a cell describes the lowest band poorly, and overstates a localised mode's participation ratio.", "columns": ["per cent of the modes", "their mean diffusivity in mm²/s", "per cent of the conductivity at 300 K", "their mean participation ratio at Γ", "per cent of the infrared intensity at Γ, by the Born charges of every cell"], "by_wavenumber_per_cm": {"0 to 100": [6.2, 0.887, 18.6, 0.44, 0.1], "100 to 200": [12.5, 0.694, 28.5, 0.48, 0.8], "200 to 300": [13.3, 0.512, 20.7, 0.46, 2.4], "300 to 400": [13.6, 0.383, 14.2, 0.46, 6.3], "400 to 500": [10.8, 0.281, 7.2, 0.43, 8.3], "500 to 600": [6.8, 0.251, 3.4, 0.33, 5.5], "600 to 700": [6.2, 0.258, 2.6, 0.31, 6.4], "700 to 800": [6.9, 0.209, 1.9, 0.27, 8.8], "800 to 900": [5.3, 0.139, 0.8, 0.18, 10.2], "900 to 1000": [4.8, 0.156, 0.6, 0.12, 18.5], "1000 to 1100": [7.3, 0.203, 0.8, 0.19, 22.2], "1100 to 1200": [5.4, 0.274, 0.6, 0.16, 9.3], "1200 to 1300": [1.0, 0.196, 0.1, 0.06, 1.3]}}, "dielectric_response": {"method": "Perturbation theory in r²SCAN+rVV10 by our DFT code, on a shifted 2×2×2 mesh, with the ions' part from the harmonic modes at Γ. One soft mode can dominate that part in a cell, so these are medians over every cell.", "known_error": "These weren't themselves checked against measurements. In 356 oxide cells both constants were a median 2% above those of a method in VASP, whose static constant erred by about 25% against measured oxides. That one was 1.6 to 1.8 times too high for five of nine films with much La or Zr, and only 0.4 to 0.6 of the four highest measured constants, those of Nb₂O₅, SrTa₂O₆, LaLuO₃ and a bismuth borate.", "electronic_dielectric_constant": 2.57, "static_dielectric_constant": 5.73, "mean_born_charges_e": {"Al": 2.77, "O": -1.75, "Si": 3.34, "Ti": 3.69, "Zr": 4.44}}, "run_times": ["r²SCAN+rVV10 relaxation, perturbation theory with a field and Allen–Feldman sums in our DFT code, 6 runs (96 to 99 atoms): 400 to 509 s each on 16 vCPUs (AMD EPYC)."]}